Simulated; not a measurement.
{"formula": "BeO", "space_group": "P6_3mc", "property": "a dopant's or impurity's charge states, levels and formation energy", "of": {"defect": "As on Be's site"}, "series": ["Guests on Be's site in BeO (P6_3mc)", "As on Be's site in different crystals"], "results": {"r²SCAN": {"method": {"name": "r²SCAN supercell at one k-point, searched from several starting structures in PBEsol, corrected for its size, and set against HSE06's band edges, with the energies of the states that are stable or nearly so from a larger supercell of 224 atoms", "program": "VASP 6.6.1 for the supercells and the alignment of the band edges, and our DFT code for the host's permittivities, gap in HSE06 and competing phases, with our own scripts for the search, the relaxations and the size correction", "known_error": "As it's run here, against 16 measured levels of s and p elements on a site (12 in Si or Ge), this method was 0.09 eV off on average, or 7% of the gap (34% at worst), where guessing mid-gap is 31% off. That passed our mark. It gave no value for 2 more. The tests of the method as it's run here weren't blind: the calculation, and our rules for which values count, were refined after results on those cases had been seen, though nothing was fitted to them. Formation energies were checked only for 8 interstitial 3d metals in Si, and were 0.43 eV (16%) from measured ones on average, and mostly too low.", "formation_energies": "They are VASP's, all lowered by 0.01 eV, which is our DFT code's difference from it on single points at a charge of +1, each with its own elements. That is because VASP's PAW files here are lighter. At a charge of −5 the shifted energy still lies about 0.15 eV above our DFT code's."}, "values": {"host_band_gap_in_HSE06_eV": 9.56, "stable_charges": [3, 2, 1, 0, -1, -3, -5], "further_charges_may_be_stable": true, "transition_levels": [{"charges": "+3/+2", "above_valence_band_eV": 2.92, "below_conduction_band_eV": 6.65}, {"charges": "+2/+1", "above_valence_band_eV": 2.97, "below_conduction_band_eV": 6.59}, {"charges": "+1/0", "above_valence_band_eV": 5.31, "below_conduction_band_eV": 4.26}, {"charges": "0/-1", "above_valence_band_eV": 6.12, "below_conduction_band_eV": 3.44}, {"charges": "-1/-3", "above_valence_band_eV": 7.32, "below_conduction_band_eV": 2.25}, {"charges": "-3/-5", "above_valence_band_eV": 8.85, "below_conduction_band_eV": 0.71}], "formation_energy_with_fermi_level_at_valence_band_top_eV": {"+3": -4.32, "+2": -1.41, "+1": 1.57, "0": 6.88, "-1": 13.0, "-2": 20.32, "-3": 27.64, "-4": 36.6, "-5": 45.34}, "formation_energy_with_fermi_level_in_mid_gap_eV": 6.35, "growth_for_these_energies": {"favours_the_defect": "most", "chemical_potentials_from_elements_at_0_K_eV": {"As": 0.0, "Be": -3.85}, "in_equilibrium_with": ["elemental As", "solid As₂O₃ from the Materials Project"]}, "unpaired_electrons": {"+3": 0, "+2": 1, "+1": 0, "0": 1, "-1": 0, "-3": 0, "-5": 0}, "capture_of_a_carrier": {"charge_before": 0, "captures": "hole", "zero_phonon_line_eV": 5.31, "relaxation_energy_eV": 1.62, "mean_phonon_energy_meV": 78, "huang_rhys_factor": 20.7, "classical_barrier_to_nonradiative_capture_eV": 2.11, "emission_peak_if_radiative_eV": 3.69, "emission_width_at_300_K_eV": 0.88}}, "bader_charges": {"method": "Bader's partition of r²SCAN's density in our DFT code, on VASP's structures and spins, in units of e. They are usually much smaller than formal charges.", "by_the_cell's_charge": {"+3": {"guest": 2.85, "atom_that_it_replaces": 1.76, "nearest_neighbours": [{"element": "O", "count": 4, "mean_charge": -1.41, "in_the_perfect_crystal": -1.76}]}, "+2": {"guest": 2.17, "atom_that_it_replaces": 1.76, "nearest_neighbours": [{"element": "O", "count": 4, "mean_charge": -1.45, "in_the_perfect_crystal": -1.76}]}, "+1": {"guest": 1.74, "atom_that_it_replaces": 1.76, "nearest_neighbours": [{"element": "O", "count": 4, "mean_charge": -1.55, "in_the_perfect_crystal": -1.76}]}, "0": {"guest": 1.14, "atom_that_it_replaces": 1.76, "nearest_neighbours": [{"element": "O", "count": 4, "mean_charge": -1.61, "in_the_perfect_crystal": -1.76}]}, "−1": {"guest": 0.53, "atom_that_it_replaces": 1.76, "nearest_neighbours": [{"element": "Be", "count": 2, "mean_charge": 1.75, "in_the_perfect_crystal": 1.76}, {"element": "O", "count": 3, "mean_charge": -1.62, "in_the_perfect_crystal": -1.76}]}, "−3": {"guest": -0.8, "atom_that_it_replaces": 1.76, "nearest_neighbours": [{"element": "Be", "count": 2, "mean_charge": 1.71, "in_the_perfect_crystal": 1.76}, {"element": "O", "count": 2, "mean_charge": -1.68, "in_the_perfect_crystal": -1.76}]}, "−5": {"guest": -2.15, "atom_that_it_replaces": 1.76, "nearest_neighbours": [{"element": "Be", "count": 6, "mean_charge": 1.73, "in_the_perfect_crystal": 1.76}, {"element": "O", "count": 4, "mean_charge": -1.78, "in_the_perfect_crystal": -1.76}]}}}, "second_code": {"method": "Our DFT code repeated the stable states in r²SCAN as single points on VASP's structures and spins, with its own PAW files and its own energies of the elements. It then searched each for a lower electronic state, with the spin free and the atoms held. The structures, the band edges, any change in a larger supercell and any hydrogen-like estimate are taken from the first calculation, so those aren't checked.", "levels_above_valence_band": {"(+3/+2)": {"VASP_eV": 2.92, "dft_eV": 2.96, "difference_as_percent_of_the_gap": 0.5}, "(+2/+1)": {"VASP_eV": 2.97, "dft_eV": 2.97, "difference_as_percent_of_the_gap": -0.1}, "(+1/0)": {"VASP_eV": 5.31, "dft_eV": 5.29, "difference_as_percent_of_the_gap": -0.2}, "(0/−1)": {"VASP_eV": 6.12, "dft_eV": 6.11, "difference_as_percent_of_the_gap": -0.2}, "(−1/−3)": {"VASP_eV": 7.32, "dft_eV": 7.29, "difference_as_percent_of_the_gap": -0.3}, "(−3/−5)": {"VASP_eV": 8.85, "dft_eV": 8.82, "difference_as_percent_of_the_gap": -0.3}}, "formation_energy_from_the_elements_in_mid_gap": {"VASP_eV": 10.21, "dft_eV": 10.19, "difference_as_percent": -0.1}, "search_by_charge": {"+3": "It found no state more than 0.05 eV lower.", "+2": "It found no state more than 0.05 eV lower.", "+1": "It found no state more than 0.05 eV lower.", "0": "It found no state more than 0.05 eV lower.", "−1": "It found no state more than 0.05 eV lower.", "−3": "It found no state more than 0.05 eV lower.", "−5": "It found no state more than 0.05 eV lower."}}, "g0w0": {"method": "Our DFT code ran G₀W₀ from r²SCAN, without spin–orbit coupling, on the host's own cell, with a k-mesh of 5×5×3, and on the defect's closed shells, with the supercell's 104 sites and one k-point. A closed shell's quasiparticle gives the level with the atoms held, and our own code corrects that for the cell's size, taking its charge as a point. VASP's energy of the relaxation that follows is added where an electron leaves, and subtracted where one arrives. A level that takes several electrons at once is the mean of its steps. These levels weren't converged in the cell's size or checked against measurements, and a d or f level can depend strongly on the functional from which G₀W₀ starts.", "host's_gap_eV": 11.27, "levels": {"(+3/+2)": {"r²SCAN's_level_as_percent_of_HSE06's_gap": 31, "G₀W₀'s_level_above_its_valence_band_eV": 3.85, "as_percent_of_its_gap": 34, "steps": [{"from_charge": 3, "to_charge": 2, "G₀W₀'s_level_with_the_atoms_held_eV": 5.81, "r²SCAN's_relaxation_energy_eV": 2.02, "change_in_a_larger_supercell_eV": 0.06}]}, "(+2/+1)": {"r²SCAN's_level_as_percent_of_HSE06's_gap": 31, "G₀W₀'s_level_above_its_valence_band_eV": 3.78, "as_percent_of_its_gap": 34, "steps": [{"from_charge": 1, "to_charge": 2, "G₀W₀'s_level_with_the_atoms_held_eV": 2.49, "r²SCAN's_relaxation_energy_eV": 1.28, "change_in_a_larger_supercell_eV": 0.01}]}, "(+1/0)": {"r²SCAN's_level_as_percent_of_HSE06's_gap": 55, "G₀W₀'s_level_above_its_valence_band_eV": 6.09, "as_percent_of_its_gap": 54, "steps": [{"from_charge": 1, "to_charge": 0, "G₀W₀'s_level_with_the_atoms_held_eV": 8.25, "r²SCAN's_relaxation_energy_eV": 2.13, "change_in_a_larger_supercell_eV": -0.03}]}, "(0/−1)": {"r²SCAN's_level_as_percent_of_HSE06's_gap": 64, "G₀W₀'s_level_above_its_valence_band_eV": 6.85, "as_percent_of_its_gap": 61, "steps": [{"from_charge": -1, "to_charge": 0, "G₀W₀'s_level_with_the_atoms_held_eV": 5.66, "r²SCAN's_relaxation_energy_eV": 1.29, "change_in_a_larger_supercell_eV": -0.1}]}, "(−1/−3)": {"r²SCAN's_level_as_percent_of_HSE06's_gap": 77, "G₀W₀'s_level_above_its_valence_band_eV": 8.16, "as_percent_of_its_gap": 72, "steps": [{"from_charge": -1, "to_charge": -2, "G₀W₀'s_level_with_the_atoms_held_eV": 10.33, "r²SCAN's_relaxation_energy_eV": 1.99, "change_in_a_larger_supercell_eV": -0.12}, {"from_charge": -3, "to_charge": -2, "G₀W₀'s_level_with_the_atoms_held_eV": 6.85, "r²SCAN's_relaxation_energy_eV": 1.52, "change_in_a_larger_supercell_eV": -0.26}]}, "(−3/−5)": {"r²SCAN's_level_as_percent_of_HSE06's_gap": 93, "G₀W₀'s_level_above_its_valence_band_eV": 9.82, "as_percent_of_its_gap": 87, "steps": [{"from_charge": -3, "to_charge": -4, "G₀W₀'s_level_with_the_atoms_held_eV": 12.92, "r²SCAN's_relaxation_energy_eV": 2.3, "change_in_a_larger_supercell_eV": -0.56}, {"from_charge": -5, "to_charge": -4, "G₀W₀'s_level_with_the_atoms_held_eV": 8.01, "r²SCAN's_relaxation_energy_eV": 1.41, "change_in_a_larger_supercell_eV": 0.17}]}}}}, "HSE06": {"method": {"name": "HSE06 supercell at one k-point, with the atoms relaxed from where r²SCAN left them after a search in PBEsol, and also from where the other hybrid did, and corrected for its size, with r²SCAN's changes of energy in a larger supercell of 224 atoms", "program": "Our DFT code, after the semilocal runs in VASP 6.6.1, with our own scripts for the search, the relaxations and the size correction", "known_error": "As it's run here, against 18 measured levels of s and p elements on a site (13 in Si or Ge), this method was 0.08 eV off on average, or 9% of the gap (36% at worst), and mostly too high, where guessing mid-gap is 32% off. That passed our mark. The tests of the method as it's run here weren't blind: the calculation, and our rules for which values count, were refined after results on those cases had been seen, though nothing was fitted to them."}, "values": {"host_band_gap_eV": 9.56, "stable_charges": [3, 1, 0, -1, -3, -5], "transition_levels": [{"charges": "+3/+1", "above_valence_band_eV": 2.94, "below_conduction_band_eV": 6.62}, {"charges": "+1/0", "above_valence_band_eV": 5.21, "below_conduction_band_eV": 4.35}, {"charges": "0/-1", "above_valence_band_eV": 5.92, "below_conduction_band_eV": 3.65}, {"charges": "-1/-3", "above_valence_band_eV": 7.14, "below_conduction_band_eV": 2.42}, {"charges": "-3/-5", "above_valence_band_eV": 8.66, "below_conduction_band_eV": 0.91}], "capture_of_a_carrier": {"charge_before": 0, "captures": "hole", "zero_phonon_line_eV": 5.21, "relaxation_energy_eV": 1.72, "mean_phonon_energy_meV": 77, "huang_rhys_factor": 22.2, "classical_barrier_to_nonradiative_capture_eV": 1.77, "emission_peak_if_radiative_eV": 3.49, "emission_width_at_300_K_eV": 0.9}}}, "DD-RSH-CAM": {"method": {"name": "DD-RSH-CAM supercell at one k-point, with the atoms relaxed from where r²SCAN left them after a search in PBEsol, and also from where the other hybrid did, and corrected for its size, with r²SCAN's changes of energy in a larger supercell of 224 atoms", "program": "Our DFT code, after the semilocal runs in VASP 6.6.1, with our own scripts for the search, the relaxations and the size correction", "known_error": "As it's run here, against 16 measured levels of s and p elements on a site (13 in Si or Ge), this method was 0.10 eV off on average, or 10% of the gap (42% at worst), and mostly too high, where guessing mid-gap is 31% off. That passed our mark. It gave no value for 2 more. The tests of the method as it's run here weren't blind: the calculation, and our rules for which values count, were refined after results on those cases had been seen, though nothing was fitted to them."}, "values": {"host_band_gap_eV": 11.66, "stable_charges": [3, 1, 0, -1, -3, -5], "transition_levels": [{"charges": "+3/+1", "above_valence_band_eV": 4.65, "below_conduction_band_eV": 7.02}, {"charges": "+1/0", "above_valence_band_eV": 6.67, "below_conduction_band_eV": 5.0}, {"charges": "0/-1", "above_valence_band_eV": 7.26, "below_conduction_band_eV": 4.4}, {"charges": "-1/-3", "above_valence_band_eV": 8.44, "below_conduction_band_eV": 3.22}, {"charges": "-3/-5", "above_valence_band_eV": 10.07, "below_conduction_band_eV": 1.6}], "capture_of_a_carrier": {"charge_before": 0, "captures": "hole", "zero_phonon_line_eV": 6.67, "relaxation_energy_eV": 2.04, "mean_phonon_energy_meV": 73, "huang_rhys_factor": 27.8, "classical_barrier_to_nonradiative_capture_eV": 2.63, "emission_peak_if_radiative_eV": 4.63, "emission_width_at_300_K_eV": 0.97}}}}, "agreement": "The functionals r²SCAN, HSE06 and DD-RSH-CAM agree that this defect can turn positive (a donor level) or negative (an acceptor level), but not on its charges: in r²SCAN it is stable at a charge of +3, +2, +1, 0, −1, −3 and −5; in HSE06 and DD-RSH-CAM at +3, +1, 0, −1, −3 and −5. A level counts here however deep it is, and needn't dope the crystal. Further charges may be stable in r²SCAN. Of the levels that can be compared, (+3/+1) differs most: HSE06 and DD-RSH-CAM put it 31% and 40% of the way up their gaps, and differ by 9% of the gap. These results aren't independent: the hybrids start from r²SCAN's structures and spins, or from each other's, and try no other charge, and r²SCAN takes HSE06's band edges.", "formation_energy_from_the_elements_in_mid_gap": {"about": "The guest comes from its element at 0 K, and any atom that it replaces returns to its own, so no compound limits their chemical potentials. The Fermi level is in the middle of HSE06's gap, and each method has its own lowest charge there. The elements have r²SCAN's structures and magnetic orders in each method, but for weak moments and moves worth under 0.05 eV, and any change that r²SCAN found in a larger supercell is added in each. Unless it's noted otherwise, the r²SCAN and rev-vdW-DF2 values are VASP's, shifted by our DFT code's difference from it on single points in r²SCAN. The HSE06 value comes from the same code and supercells as its levels, with no dispersion forces. The rev-vdW-DF2 value comes from single points in VASP on r²SCAN's structures and spins, at each charge within 0.5 eV of the lowest in r²SCAN. HSE06's and rev-vdW-DF2's formation energies haven't been checked against measurements.", "r²SCAN": {"program": "VASP, shifted towards our DFT code", "charge": 1, "energy_eV": 10.19}, "HSE06": {"program": "our DFT code", "charge": 1, "energy_eV": 10.15, "by_charge_with_fermi_level_at_valence_band_top_eV": {"+3": -0.52, "+1": 5.36, "0": 10.57, "−1": 16.49, "−3": 30.78, "−5": 48.1}}, "rev-vdW-DF2": {"program": "VASP, shifted towards our DFT code", "charge": 1, "energy_eV": 9.66}, "agreement": {"on_the_sign": "they agree", "spread_eV": 0.53, "spread_as_percent_of_the_mean_size": 5}}, "explaining_quantities": {"about": "These are for the first supercell, and the charges that came out stable, except those whose energy is only an estimate. Each functional relaxes from the last one's structure, and stops once it's predicted to gain under 8 meV more (16 in r²SCAN, after its first step), so distances may be a few hundredths of an Å off its own minimum, or still the last one's. One k-point can split bonds that should be equal, by as much as 6% for a soft centre in a narrow gap, and so a splitting of that size doesn't show a real distortion. A guest's move off its site may be false too. Orbitals are Kohn–Sham ones at the supercell's one k-point, which misses the band edges, and count from that functional's own valence-band top with no correction for the cell's charge, so they aren't transition levels. The nearest atoms needn't all be bonded.", "host_band_edges_on_r²SCAN's_structure_with_the_mean_potentials_aligned": {"r²SCAN": {"valence_band_top_eV": 0.0, "conduction_band_bottom_eV": 8.57}, "HSE06": {"valence_band_top_eV": -0.89, "conduction_band_bottom_eV": 8.67}}, "host_static_permittivity_in_r²SCAN_principal_values": [6.7, 6.7, 7.5], "r²SCAN": {"moments_and_shares": "within VASP's atomic spheres", "nearest_atoms_of_the_replaced_atom_Å": {"O": [1.64, 1.64, 1.64, 1.65]}, "by_charge": {"+3": {"nearest_atoms_Å": {"O": [1.69, 1.7, 1.7, 1.71]}, "guest_off_its_site_Å": 0.03, "largest_move_of_a_host_atom_Å": 0.2, "the_cell's_moment_μB": 0, "highest_filled_orbital": {"eV": -0.35, "percent_on_the_guest": 0}, "lowest_empty_orbital": {"eV": 4.33, "percent_on_the_guest": 30}}, "+2": {"nearest_atoms_Å": {"O": [1.83, 1.83, 1.83, 1.84]}, "guest_off_its_site_Å": 0.06, "largest_move_of_a_host_atom_Å": 0.22, "the_cell's_moment_μB": 1, "moment_on_the_guest_μB": 0.2, "highest_filled_orbital": {"eV": 2.38, "percent_on_the_guest": 28}, "lowest_empty_orbital": {"eV": 3.54, "percent_on_the_guest": 28}}, "+1": {"nearest_atoms_Å": {"O": [1.92, 1.93, 1.96, 1.96]}, "guest_off_its_site_Å": 0.05, "largest_move_of_a_host_atom_Å": 0.35, "the_cell's_moment_μB": 0, "highest_filled_orbital": {"eV": 2.5, "percent_on_the_guest": 24}, "lowest_empty_orbital": {"eV": 6.02, "percent_on_the_guest": 52}}, "0": {"nearest_atoms_Å": {"O": [1.96, 1.96, 1.97, 2.34]}, "guest_off_its_site_Å": 0.32, "largest_move_of_a_host_atom_Å": 0.42, "the_cell's_moment_μB": 1, "moment_on_the_guest_μB": 0.4, "highest_filled_orbital": {"eV": 4.12, "percent_on_the_guest": 52}, "lowest_empty_orbital": {"eV": 5.69, "percent_on_the_guest": 55}}, "-1": {"nearest_atoms_Å": {"O": [1.98, 1.99, 1.99], "Be": [2.34, 2.38]}, "guest_off_its_site_Å": 0.38, "largest_move_of_a_host_atom_Å": 0.54, "the_cell's_moment_μB": 0, "highest_filled_orbital": {"eV": 4.71, "percent_on_the_guest": 51}, "lowest_empty_orbital": {"eV": 7.0, "percent_on_the_guest": 49}}, "-3": {"nearest_atoms_Å": {"O": [1.97, 2.12], "Be": [2.04, 2.2]}, "guest_off_its_site_Å": 0.79, "largest_move_of_a_host_atom_Å": 0.98, "the_cell's_moment_μB": 0, "highest_filled_orbital": {"eV": 4.74, "percent_on_the_guest": 48}, "lowest_empty_orbital": {"eV": 8.51, "percent_on_the_guest": 34}}, "-5": {"nearest_atoms_Å": {"Be": [2.17, 2.17, 2.21, 2.24, 2.26, 2.52], "O": [2.38, 2.44, 2.47, 2.51]}, "guest_off_its_site_Å": 0.35, "largest_move_of_a_host_atom_Å": 1.06, "the_cell's_moment_μB": 0, "highest_filled_orbital": {"eV": 4.67, "percent_on_the_guest": 42}, "lowest_empty_orbital": {"eV": 9.29, "percent_on_the_guest": 1}}}}, "HSE06": {"moments_and_shares": "Hirshfeld's and Voronoi's, in our DFT code", "nearest_atoms_of_the_replaced_atom_Å": {"O": [1.64, 1.64, 1.64, 1.65]}, "by_charge": {"+3": {"nearest_atoms_Å": {"O": [1.68, 1.68, 1.69, 1.69]}, "guest_off_its_site_Å": 0.03, "largest_move_of_a_host_atom_Å": 0.21, "the_cell's_moment_μB": 0, "highest_filled_orbital": {"eV": -0.37, "percent_on_the_guest": 0}, "lowest_empty_orbital": {"eV": 5.91, "percent_on_the_guest": 29}}, "+1": {"nearest_atoms_Å": {"O": [1.86, 1.86, 1.89, 2.13]}, "guest_off_its_site_Å": 0.12, "largest_move_of_a_host_atom_Å": 0.59, "the_cell's_moment_μB": 0, "highest_filled_orbital": {"eV": 2.56, "percent_on_the_guest": 24}, "lowest_empty_orbital": {"eV": 7.05, "percent_on_the_guest": 43}}, "0": {"nearest_atoms_Å": {"O": [1.95, 1.96, 1.96, 2.34]}, "guest_off_its_site_Å": 0.32, "largest_move_of_a_host_atom_Å": 0.42, "the_cell's_moment_μB": 1, "moment_on_the_guest_μB": 0.51, "highest_filled_orbital": {"eV": 4.33, "percent_on_the_guest": 47}, "lowest_empty_orbital": {"eV": 6.67, "percent_on_the_guest": 47}}, "-1": {"nearest_atoms_Å": {"O": [1.98, 1.98, 2.0], "Be": [2.33, 2.37]}, "guest_off_its_site_Å": 0.39, "largest_move_of_a_host_atom_Å": 0.53, "the_cell's_moment_μB": 0, "highest_filled_orbital": {"eV": 4.95, "percent_on_the_guest": 46}, "lowest_empty_orbital": {"eV": 8.1, "percent_on_the_guest": 39}}, "-3": {"nearest_atoms_Å": {"O": [1.96, 2.1], "Be": [2.07, 2.19]}, "guest_off_its_site_Å": 0.77, "largest_move_of_a_host_atom_Å": 0.96, "the_cell's_moment_μB": 0, "highest_filled_orbital": {"eV": 5.09, "percent_on_the_guest": 44}, "lowest_empty_orbital": {"eV": 9.71, "percent_on_the_guest": 26}}, "-5": {"nearest_atoms_Å": {"Be": [2.16, 2.17, 2.21, 2.25, 2.25, 2.53], "O": [2.37, 2.43, 2.47, 2.49]}, "guest_off_its_site_Å": 0.35, "largest_move_of_a_host_atom_Å": 1.05, "the_cell's_moment_μB": 0, "highest_filled_orbital": {"eV": 4.97, "percent_on_the_guest": 39}, "lowest_empty_orbital": {"eV": 10.23, "percent_on_the_guest": 2}}}}, "DD-RSH-CAM": {"moments_and_shares": "Hirshfeld's and Voronoi's, in our DFT code", "nearest_atoms_of_the_replaced_atom_Å": {"O": [1.64, 1.64, 1.64, 1.65]}, "by_charge": {"+3": {"nearest_atoms_Å": {"O": [1.66, 1.67, 1.67, 1.68]}, "guest_off_its_site_Å": 0.03, "largest_move_of_a_host_atom_Å": 0.21, "the_cell's_moment_μB": 0, "highest_filled_orbital": {"eV": -0.4, "percent_on_the_guest": 0}, "lowest_empty_orbital": {"eV": 8.88, "percent_on_the_guest": 28}}, "+1": {"nearest_atoms_Å": {"O": [1.8, 1.81, 1.83, 2.23]}, "guest_off_its_site_Å": 0.09, "largest_move_of_a_host_atom_Å": 0.65, "the_cell's_moment_μB": 0, "highest_filled_orbital": {"eV": 3.03, "percent_on_the_guest": 29}, "lowest_empty_orbital": {"eV": 9.68, "percent_on_the_guest": 41}}, "0": {"nearest_atoms_Å": {"O": [1.93, 1.95, 1.95, 2.37]}, "guest_off_its_site_Å": 0.33, "largest_move_of_a_host_atom_Å": 0.41, "the_cell's_moment_μB": 1, "moment_on_the_guest_μB": 0.53, "highest_filled_orbital": {"eV": 4.65, "percent_on_the_guest": 49}, "lowest_empty_orbital": {"eV": 8.86, "percent_on_the_guest": 48}}, "-1": {"nearest_atoms_Å": {"O": [1.97, 1.98, 1.99], "Be": [2.33, 2.37]}, "guest_off_its_site_Å": 0.4, "largest_move_of_a_host_atom_Å": 0.54, "the_cell's_moment_μB": 0, "highest_filled_orbital": {"eV": 5.42, "percent_on_the_guest": 48}, "lowest_empty_orbital": {"eV": 10.35, "percent_on_the_guest": 39}}, "-3": {"nearest_atoms_Å": {"O": [1.95, 2.1], "Be": [2.07, 2.19]}, "guest_off_its_site_Å": 0.79, "largest_move_of_a_host_atom_Å": 0.94, "the_cell's_moment_μB": 0, "highest_filled_orbital": {"eV": 5.6, "percent_on_the_guest": 46}, "lowest_empty_orbital": {"eV": 11.99, "percent_on_the_guest": 24}}, "-5": {"nearest_atoms_Å": {"Be": [2.16, 2.18, 2.18, 2.21, 2.26, 2.54], "O": [2.37, 2.43, 2.45, 2.52]}, "guest_off_its_site_Å": 0.36, "largest_move_of_a_host_atom_Å": 1.05, "the_cell's_moment_μB": 0, "highest_filled_orbital": {"eV": 5.42, "percent_on_the_guest": 41}, "lowest_empty_orbital": {"eV": 12.35, "percent_on_the_guest": 3}}}}}, "structure": {"host": {"relaxed_in": "r²SCAN", "relaxed_by": "our DFT code", "cell": {"a": 2.691, "c": 4.371}, "sites": [["Be", "2b", "1/3", "2/3", 0], ["O", "2b", "1/3", "2/3", 0.3777]], "starting_structure": "a measured one from the Crystallography Open Database"}, "defect_in_r²SCAN": {"supercell_vectors_Å": [[6.727, 6.991, 0.0], [-2.691, 9.321, 0.0], [4.036, 2.33, 8.741]], "the_16_nearest_atoms_from_the_guest_by_charge_Å": {"+3": [["O", -1.4, -0.8, -0.52], ["O", 0.01, 1.62, -0.53], ["O", 1.4, -0.81, -0.53], ["O", 0.0, 0.0, 1.71], ["O", 0.0, 0.0, -2.66], ["Be", -1.38, -0.8, -2.35], ["Be", -1.37, -2.48, 0.08], ["Be", -1.46, 2.43, 0.08], ["Be", 2.84, 0.05, 0.08], ["Be", -2.84, 0.06, 0.08], ["Be", 0.0, 1.6, -2.35], ["Be", 1.39, -0.8, -2.35], ["Be", 1.48, 2.43, 0.08], ["Be", 1.37, -2.49, 0.08], ["Be", -1.47, -0.85, 2.29], ["Be", 0.0, 1.7, 2.29]], "+2": [["O", -0.01, 1.75, -0.54], ["O", -1.52, -0.87, -0.53], ["O", -0.01, 0.0, 1.83], ["O", 1.52, -0.89, -0.55], ["O", -0.01, 0.0, -2.61], ["Be", -1.41, -0.81, -2.26], ["Be", -0.01, 1.62, -2.26], ["Be", 1.4, -0.81, -2.27], ["Be", 1.42, 2.42, 0.08], ["Be", 2.81, 0.02, 0.08], ["Be", 1.38, -2.46, 0.08], ["Be", -1.4, -2.45, 0.08], ["Be", -2.83, 0.03, 0.08], ["Be", -1.44, 2.43, 0.08], ["Be", 1.42, -0.83, 2.31], ["Be", -0.01, 1.66, 2.31]], "+1": [["O", -0.03, 1.83, -0.57], ["O", -1.61, -0.89, -0.58], ["O", 1.61, -0.92, -0.61], ["O", -0.03, 0.03, 1.96], ["O", -0.02, 0.02, -2.61], ["Be", -1.43, -0.8, -2.22], ["Be", 1.41, -0.81, -2.24], ["Be", -0.02, 1.65, -2.23], ["Be", 1.38, -2.41, 0.04], ["Be", 2.79, 0.0, 0.04], ["Be", 1.38, 2.43, 0.05], ["Be", -1.43, -2.4, 0.05], ["Be", 1.37, -0.79, 2.32], ["Be", -2.82, 0.03, 0.05], ["Be", -1.41, 2.45, 0.05], ["Be", -1.43, -0.78, 2.32]], "0": [["O", -1.68, -0.62, -0.79], ["O", -0.03, 0.31, 1.94], ["O", 1.67, -0.64, -0.82], ["O", -0.03, 2.21, -0.78], ["Be", 1.36, -2.1, -0.12], ["Be", -1.42, -2.1, -0.11], ["Be", 1.37, -0.52, 2.2], ["Be", -1.43, -0.51, 2.2], ["Be", 2.77, 0.29, -0.13], ["O", -0.02, 0.29, -2.79], ["Be", -1.43, -0.5, -2.38], ["Be", 1.4, -0.51, -2.4], ["Be", -2.81, 0.31, -0.12], ["Be", -0.03, 1.91, 2.16], ["O", -0.04, -2.81, -0.67], ["O", 1.34, -2.04, 1.56]], "-1": [["O", -0.03, 0.34, 1.95], ["O", -1.71, -0.55, -0.86], ["O", 1.69, -0.56, -0.89], ["Be", 1.26, -1.97, -0.14], ["Be", -1.33, -1.97, -0.13], ["O", -0.03, 2.4, -0.9], ["Be", 1.36, -0.48, 2.16], ["Be", -1.42, -0.47, 2.17], ["Be", 2.76, 0.36, -0.19], ["Be", -2.79, 0.38, -0.18], ["Be", -1.42, -0.43, -2.41], ["Be", 1.39, -0.44, -2.44], ["Be", -0.03, 1.93, 2.09], ["O", -0.02, 0.35, -2.85], ["O", 1.35, -2.01, 1.56], ["O", -1.4, -2.01, 1.56]], "-3": [["O", 0.02, -0.92, 1.75], ["Be", 0.0, 1.48, 1.41], ["O", -0.01, 1.57, -1.42], ["Be", 2.12, -0.24, -0.54], ["Be", -1.45, -1.26, 1.57], ["Be", -1.35, 2.02, -0.71], ["Be", 1.34, 2.03, -0.71], ["Be", 1.48, -1.3, 1.64], ["O", -1.72, -1.38, -1.46], ["O", 1.73, -1.4, -1.47], ["Be", -2.63, -0.39, -0.72], ["O", -1.43, 2.17, 0.97], ["O", 1.45, 2.16, 0.99], ["O", -2.72, -0.35, 0.99], ["O", 2.7, -0.38, 1.04], ["Be", -1.4, -2.7, -0.76]], "-5": [["Be", 0.97, -0.97, 1.67], ["Be", -1.41, 1.65, 0.08], ["Be", -0.19, 1.2, 1.85], ["Be", 1.07, 1.97, -0.03], ["Be", -0.05, 1.08, -1.99], ["O", 1.72, -1.41, -0.85], ["O", -0.36, 2.22, -0.94], ["O", -0.24, -0.3, 2.44], ["O", -2.0, -1.32, -0.74], ["Be", 2.51, -0.29, -0.07], ["Be", 1.22, -1.14, -2.26], ["O", -0.18, -0.39, -2.82], ["Be", 1.2, -2.65, -0.08], ["Be", -2.9, -0.31, -0.03], ["Be", -1.58, -1.11, -2.19], ["O", 2.59, 1.25, -0.57]]}}}, "notes": {"on all the methods": ["Charges from +3 to −5 were calculated, in a supercell of 104 atoms whose images lie 9.7 Å apart. There, at one mean-value k-point, away from Γ, VASP relaxed 130 defect structures with PBEsol, and then, with r²SCAN, the best at each charge that the defect held. A relaxation stops, often at its first step in the second functional, once it is predicted to gain under 4 meV more in the first or 8 meV in the second (16 after its first step), and that gain is counted. One that runs out of steps may have up to 50 meV left. The size correction (after Kumagai and Oba) uses a static permittivity of 6.7 to 7.5 by axis. Of the structures in PBEsol, 76 began from random distortions, at charges of +3, +2, +1, 0, −1, −2, −3, −4 and −5, and two of these came to no usable end. Where PBEsol left other forms near the best there, the lowest few were relaxed in r²SCAN too. Last, 14 in PBEsol began from the best structure of a nearby charge. That stage, with its finds carried to nearby charges, lowered the first supercell's own state by 0.28 eV at −3.", "At a charge of −4 the larger supercell changed the energy by far more than is usual, so the two cells may have relaxed to different structures, and the energies and levels there are less sure.", "Only the nearest neighbours are listed, so longer bonds may be left out.", "Every value leaves out spin–orbit coupling, which in r²SCAN hardly changes the host's gap.", "The host was relaxed with its symmetry kept. On a coarser k-mesh that both codes took, VASP's gap with the supercell's PAW files differs from our DFT code's in HSE06 by +0.000 eV (+0.0%), and in DD-RSH-CAM by −0.006 eV (−0.1%).", "DD-RSH-CAM's share of exact exchange comes from the electronic permittivity in r²SCAN, and wasn't made self-consistent. Fitted to the screening in the random-phase approximation on r²SCAN's bands, its inverse range is 1.55 Å⁻¹.", "The search can still miss a lower structure. In 91 settled defects of a random sample, twelve further random starting structures at each charge that they held lowered the least energy at some Fermi level by over 0.1 eV in 11, in r²SCAN's first supercell. The median of those falls was 0.4 eV (17% of the gap), and the largest 1.9 eV. Counting unstable charges too, 27 of 424 states fell by over 0.1 eV. This record's values include no such further random structures.", "At a charge of −3, the stage with random starts replaced the search's earlier state, for a gain of under 0.5 eV. That earlier state didn't go on to any larger supercell or hybrid, where it could be the lower. ", "To scale any error here, 0.1 eV is 1% of this crystal's gap in HSE06. The tests and other runs of ours that the methods' notes cite mostly used earlier builds of the programs."], "on r²SCAN": ["Aligned by the mean electrostatic potential, HSE06's valence-band top lies 0.89 eV below r²SCAN's, and its conduction-band bottom 0.10 eV above r²SCAN's, whose gap is 8.57 eV with the supercell's settings. Unless it is said below, a deep level stays put while those edges move, so its depth changes by that edge's shift.", "With r²SCAN, VASP also relaxed the states that are stable or nearly so in a larger supercell, of 224 atoms whose images lie 12.5 Å apart, and corrected them likewise. That changed their energies by −0.16 eV at +3, −0.10 eV at +2, −0.09 eV at +1, −0.12 eV at 0, −0.22 eV at −1, −0.34 eV at −2, −0.60 eV at −3, −1.16 eV at −4 and −0.99 eV at −5. The results include those changes, while the structures and the relaxation that follows a capture are the first cell's. Any other charge takes the change of the nearest one that was repeated. Counting from the valence-band top, the first cell alone gave (+3/+2) at 2.86 eV; (+2/+1) at 2.96 eV; (+1/0) at 5.34 eV; (0/−1) at 6.22 eV; (−1/−2) at 7.44 eV; (−2/−3) at 7.57 eV; (−3/−5) at 9.05 eV. A still larger cell might move (−1/−3) and (−3/−5) by up to as much again, either way.", "The level (−1/−3) takes more than one electron at once, but there the charge −2 lies 0.01 eV higher, so near that a negative U isn't shown. The level (−3/−5) takes more than one electron at once (negative U), and there the charge −4 lies 0.11 eV higher.", "At a charge of +3, it has 4 O at 1.70 Å, where Be had 4 O at 1.64 Å. At a charge of +2, with one unpaired electron and 93% of the atoms' spin on one As and four O, it has 4 O at 1.84 Å, where Be had 4 O at 1.64 Å. At a charge of +1, it has 4 O at 1.92 to 1.96 Å, where Be had 4 O at 1.64 Å. At a charge of 0, with one unpaired electron and 57% of the atoms' spin on one As, it has 4 O at 1.96 to 2.34 Å, where Be had 4 O at 1.64 Å, and lies 0.3 Å off the site. At a charge of −1, it has 3 O at 1.99 Å and 2 Be at 2.34 to 2.38 Å, where Be had 4 O at 1.64 Å (of which 1 O is now 2.56 Å away), and lies 0.4 Å off the site.", "At a charge of 0 the defect can capture a hole from the valence-band top, which frees 5.31 eV. The atoms then move, by 2.8 amu^½ Å in mass-weighted distance, and give 1.62 eV to phonons, so the emission peaks at 3.69 eV. Of that relaxation, 0.42 eV is the correction for the cell's size, mostly for the ions' polarisation beyond it. The motion and its forces are only those within the cell. By the forces that set off that motion, the phonons' mean energy is 78 meV, and so the Huang–Rhys factor is 21. That makes the band 0.84 eV wide at half its height in the cold, and 0.88 eV at 300 K. The two states' parabolas cross 2.1 eV up, which is the classical barrier to capture without light. Any error in HSE06's gap passes into these energies. Stiff modes rule the phonons' mean energy, so the Huang–Rhys factor is a lower bound. The hole is taken from its band's edge, though by this method it first traps itself in this crystal, by 0.62 eV, which would lower the zero-phonon line by as much. In our tests of an earlier version of this method in GaN, emission peaks were 0.15 to 0.9 eV too low, or 4 to 26% of its gap.", "At a charge of −5 the correction for the cell's size is 5.9 eV. It takes the charge as a point, and hasn't been tested here at so high a charge, so what rests on that state is less sure than usual.", "O₂ is taken as no richer than at 1000 K and 1 bar, and all else is at 0 K. With the Fermi level less than 1.44 eV above the valence-band top, or less than 0.50 eV below the conduction-band bottom, its energy is below zero, so it would form until it had pushed the Fermi level back.", "The size correction reaches 5.9 eV in the first supercell, so the energy at a charge of +3, +2, −3, −4 and −5 is less sure. The charge +2 is stable by only 0.03 eV, which is within this method's error, so it may not be stable at all. Its structure at a charge of −3 and −5 isn't described here, and may differ by bonds that are broken or made. HSE06 often makes so wide a gap too narrow, by a few tenths of an eV or, in the widest, by over 2 eV, so levels may lie further from one edge or both than is given, and one just inside the true gap may be missed. The edges' error also passes into the formation energies of charged states, and of those with a shallow or localised carrier.", "The chemical potentials rest on energies at 0 K in r²SCAN, by our DFT code, of the elements, the host and any competing phases, each relaxed within its symmetry and searched for lower magnetic states in small cells. Those phases were picked from lists of known and predicted crystals by earlier calculations and learned potentials' estimates, so one may have been missed. Unmeasured cells that seem to be only the host with a little of the guest weren't counted."], "on HSE06": ["Our DFT code then relaxed the perfect cell and eleven of the defect's structures in HSE06, on the same lattice. The perfect cell's atoms hardly moved. The valence-band top and the gap of 9.56 eV are HSE06's by our DFT code for the crystal's own cell, whose atoms were relaxed likewise, but on a k-mesh and with its symmetry kept. That hardly changed the gap.", "At each structure's end our DFT code searched for a lower electronic state, with the net spin free. The atoms were held in that search, so it can miss a state that is lower only once they have moved. For the states that count it found none more than 0.03 eV lower.", "At a charge of +2 the defect was also relaxed from the structure and spin that it has in DD-RSH-CAM, which gave no clearly lower state that it holds tightly. At a charge of +1 the defect was also relaxed from the structure and spin that it has in DD-RSH-CAM, which gave the state that counts, whose gain on relaxing is from there.", "With r²SCAN, VASP also relaxed the states that are stable or nearly so in a larger supercell, of 224 atoms whose images lie 12.5 Å apart, and corrected them likewise. That changed their energies by −0.16 eV at +3, −0.10 eV at +2, −0.09 eV at +1, −0.12 eV at 0, −0.22 eV at −1, −0.34 eV at −2, −0.60 eV at −3, −1.16 eV at −4 and −0.99 eV at −5. HSE06 wasn't run in that cell, and its energies at those charges are given the same changes. A still larger cell might move a level by up to as much again, either way. Any other charge takes the change of the nearest one that was repeated.", "As the Fermi level rises through the gap, the defect's charge goes from +3 to +1, then 0, then −1, then −3, then −5. (+3/+1) lies 2.94 eV above the valence-band top and 6.62 eV below the conduction-band bottom. It takes more than one electron at once (negative U), and there the charge +2 lies 0.11 eV higher. (+1/0) lies 5.21 eV above the valence-band top and 4.35 eV below the conduction-band bottom. (0/−1) lies 5.92 eV above the valence-band top and 3.65 eV below the conduction-band bottom. (−1/−3) lies 7.14 eV above the valence-band top and 2.42 eV below the conduction-band bottom. It takes more than one electron at once (negative U), and there the charge −2 lies 0.10 eV higher. (−3/−5) lies 8.66 eV above the valence-band top and 0.91 eV below the conduction-band bottom. It takes more than one electron at once (negative U), and there the charge −4 lies 0.27 eV higher.", "Counting from the valence-band top, the study from r²SCAN's energies, in the same gap, has (+3/+2) at 2.92 eV; (+2/+1) at 2.97 eV; (+1/0) at 5.31 eV; (0/−1) at 6.12 eV; (−1/−3) at 7.32 eV; (−3/−5) at 8.85 eV.", "At a charge of +3, it has 4 O at 1.69 Å, where Be had 4 O at 1.64 Å. At a charge of +1, it has 4 O at 1.86 to 2.13 Å, where Be had 4 O at 1.64 Å. At a charge of 0, with one unpaired electron and 51% of the atoms' spin on one As, it has 4 O at 1.95 to 2.34 Å, where Be had 4 O at 1.64 Å, and lies 0.3 Å off the site. At a charge of −1, it has 3 O at 1.99 Å and 2 Be at 2.33 to 2.37 Å, where Be had 4 O at 1.64 Å (of which 1 O is now 2.56 Å away), and lies 0.4 Å off the site. At a charge of −3, it has 2 O at 1.96 to 2.10 Å and 2 Be at 2.07 to 2.19 Å, where Be had 4 O at 1.64 Å (of which 2 O are now 2.62 to 2.65 Å away), and lies 0.8 Å off the site, and one O atom has moved 1.0 Å away from the defect's site.", "The defect's own relaxation in HSE06 gained 0.02 eV at +3, 0.01 eV at +2, 0.07 eV at +1, 0.00 eV at 0, 0.01 eV at −1, 0.01 eV at −2, 0.03 eV at −3, 0.02 eV at −4 and 0.02 eV at −5.", "At a charge of 0 the defect can capture a hole from the valence-band top, which frees 5.21 eV. The atoms then move, by 2.9 amu^½ Å in mass-weighted distance, and give 1.72 eV to phonons, so the emission peaks at 3.49 eV. Of that relaxation, 0.42 eV is the correction for the cell's size, mostly for the ions' polarisation beyond it. The motion and its forces are only those within the cell. By the forces that set off that motion, the phonons' mean energy is 77 meV, and so the Huang–Rhys factor is 22. That makes the band 0.86 eV wide at half its height in the cold, and 0.90 eV at 300 K. The two states' parabolas cross 1.8 eV up, which is the classical barrier to capture without light. Any error in HSE06's gap passes into these energies. Stiff modes rule the phonons' mean energy, so the Huang–Rhys factor is a lower bound. This hybrid's light, as it's calculated here, wasn't checked against measurement.", "At a charge of −5 the correction for the cell's size is 6.8 eV. It takes the charge as a point, and hasn't been tested here at so high a charge, so what rests on that state is less sure than usual.", "HSE06 often makes so wide a gap too narrow, by a few tenths of an eV or, in the widest, by over 2 eV, so levels may lie further from one edge or both than is given, and one just inside the true gap may be missed."], "on DD-RSH-CAM": ["Our DFT code then relaxed the perfect cell and eleven of the defect's structures in DD-RSH-CAM, on the same lattice. The perfect cell's atoms hardly moved. The valence-band top and the gap of 11.66 eV are DD-RSH-CAM's by our DFT code for the crystal's own cell, whose atoms were relaxed likewise, but on a k-mesh and with its symmetry kept. That narrowed the gap by 0.01 eV. DD-RSH-CAM's share of exact exchange falls from 100% at short range to 34% at long range, which is the inverse of the crystal's electronic permittivity, and is half way between at 0.3 Å.", "At each structure's end our DFT code searched for a lower electronic state, with the net spin free. The atoms were held in that search, so it can miss a state that is lower only once they have moved. For the states that count it found none more than 0.03 eV lower.", "At a charge of +2 the defect was also relaxed from the structure and spin that it has in HSE06, which gave no clearly lower state that it holds tightly. At a charge of +1 the defect was also relaxed from the structure and spin that it has in HSE06, which gave no clearly lower state that it holds tightly.", "With r²SCAN, VASP also relaxed the states that are stable or nearly so in a larger supercell, of 224 atoms whose images lie 12.5 Å apart, and corrected them likewise. That changed their energies by −0.16 eV at +3, −0.10 eV at +2, −0.09 eV at +1, −0.12 eV at 0, −0.22 eV at −1, −0.34 eV at −2, −0.60 eV at −3, −1.16 eV at −4 and −0.99 eV at −5. DD-RSH-CAM wasn't run in that cell, and its energies at those charges are given the same changes. A still larger cell might move a level by up to as much again, either way. Any other charge takes the change of the nearest one that was repeated.", "As the Fermi level rises through the gap, the defect's charge goes from +3 to +1, then 0, then −1, then −3, then −5. (+3/+1) lies 4.65 eV above the valence-band top and 7.02 eV below the conduction-band bottom. It takes more than one electron at once (negative U), and there the charge +2 lies 0.19 eV higher. (+1/0) lies 6.67 eV above the valence-band top and 5.00 eV below the conduction-band bottom. (0/−1) lies 7.26 eV above the valence-band top and 4.40 eV below the conduction-band bottom. (−1/−3) lies 8.44 eV above the valence-band top and 3.22 eV below the conduction-band bottom. It takes more than one electron at once (negative U), and there the charge −2 lies 0.16 eV higher. (−3/−5) lies 10.07 eV above the valence-band top and 1.60 eV below the conduction-band bottom. It takes more than one electron at once (negative U), and there the charge −4 lies 0.37 eV higher.", "Counting from the valence-band top, the study from r²SCAN's energies, in HSE06's gap of 9.6 eV, has (+3/+2) at 2.92 eV; (+2/+1) at 2.97 eV; (+1/0) at 5.31 eV; (0/−1) at 6.12 eV; (−1/−3) at 7.32 eV; (−3/−5) at 8.85 eV. That puts (+3/+2) 6.65 eV, (+2/+1) 6.59 eV, (+1/0) 4.26 eV, (0/−1) 3.44 eV, (−1/−3) 2.25 eV and (−3/−5) 0.71 eV below HSE06's conduction-band bottom.", "At a charge of +3, it has 4 O at 1.67 Å, where Be had 4 O at 1.64 Å. At a charge of +1, it has 3 O at 1.80 to 1.83 Å, where Be had 4 O at 1.64 Å (of which 1 O is now 2.23 Å away). At a charge of 0, with one unpaired electron and 53% of the atoms' spin on one As, it has 3 O at 1.94 Å, where Be had 4 O at 1.64 Å (of which 1 O is now 2.37 Å away), and lies 0.3 Å off the site. At a charge of −1, it has 3 O at 1.98 Å and 2 Be at 2.33 to 2.37 Å, where Be had 4 O at 1.64 Å (of which 1 O is now 2.59 Å away), and lies 0.4 Å off the site. At a charge of −3, it has 2 O at 1.95 to 2.10 Å and 2 Be at 2.07 to 2.19 Å, where Be had 4 O at 1.64 Å (of which 2 O are now 2.66 Å away), and lies 0.8 Å off the site, and one O atom has moved 0.9 Å away from the defect's site.", "The defect's own relaxation in DD-RSH-CAM gained 0.09 eV at +3, 0.14 eV at +2, 0.25 eV at +1, 0.02 eV at 0, 0.02 eV at −1, 0.03 eV at −2, 0.06 eV at −3, 0.04 eV at −4 and 0.09 eV at −5.", "At a charge of 0 the defect can capture a hole from the valence-band top, which frees 6.67 eV. The atoms then move, by 3.4 amu^½ Å in mass-weighted distance, and give 2.04 eV to phonons, so the emission peaks at 4.63 eV. Of that relaxation, 0.44 eV is the correction for the cell's size, mostly for the ions' polarisation beyond it. The motion and its forces are only those within the cell. By the forces that set off that motion, the phonons' mean energy is 73 meV, and so the Huang–Rhys factor is 28. That makes the band 0.91 eV wide at half its height in the cold, and 0.97 eV at 300 K. The two states' parabolas cross 2.6 eV up, which is the classical barrier to capture without light. Any error in DD-RSH-CAM's gap passes into these energies. Stiff modes rule the phonons' mean energy, so the Huang–Rhys factor is a lower bound. This hybrid's light, as it's calculated here, wasn't checked against measurement.", "At a charge of −5 the correction for the cell's size is 6.7 eV. It takes the charge as a point, and hasn't been tested here at so high a charge, so what rests on that state is less sure than usual.", "In our tests on oxides of Zn, Cd or main-group metals, DD-RSH-CAM's gap was usually wider than the measured one, in nine of them by 0.7 eV on average. So this gap may be too wide, and levels may lie nearer one edge or both than is given."]}, "run_times": ["HSE06 single point, with a search for lower states, in our DFT code, 2 runs (104 atoms): 123 to 320 s each on 8 vCPUs (AMD EPYC, Intel Xeon).", "HSE06 relaxation, with a search for lower states, in our DFT code, 12 runs (104 atoms): 61 to 998 s each on 8 vCPUs (AMD EPYC, Intel Xeon).", "HSE06 band edges of the host in our DFT code, 2 runs (4 atoms): 5 to 6 s each on 16 vCPUs (AMD EPYC).", "HSE06 relaxation of the host's own cell in our DFT code (4 atoms): 7 s on 8 vCPUs (AMD EPYC).", "DD-RSH-CAM single point, with a search for lower states, in our DFT code, 2 runs (104 atoms): 230 to 460 s each on 8 vCPUs (AMD EPYC, Intel Xeon).", "DD-RSH-CAM relaxation, with a search for lower states, in our DFT code, 12 runs (104 atoms): 119 to 3,797 s each on 8 vCPUs (AMD EPYC, Intel Xeon).", "DD-RSH-CAM band edges of the host in our DFT code (4 atoms): 6 s on 16 vCPUs (AMD EPYC).", "DD-RSH-CAM relaxation of the host's own cell in our DFT code (4 atoms): 14 s on 8 vCPUs (AMD EPYC).", "DD-RSH-CAM band edges of the host in our DFT code (4 atoms): 28 s on 8 vCPUs (Intel Xeon).", "HSE06 single point of a reference in our DFT code, 2 runs (2 atoms): 10 to 57 s each on 8 vCPUs (AMD EPYC).", "r²SCAN single point, with a search for lower states, in our DFT code, 8 runs (104 atoms): 34 to 129 s each on 8 vCPUs (AMD EPYC, Intel Xeon).", "r²SCAN single point of a reference in our DFT code, 2 runs (2 atoms): 3 to 6 s each on 8 vCPUs (AMD EPYC).", "G₀W₀ of the host in our DFT code (4 atoms): 12 s on 16 vCPUs (Intel Xeon).", "G₀W₀ of a doped supercell in our DFT code, 5 runs (104 atoms): 61 to 277 s each on 16 vCPUs (AMD EPYC, Intel Xeon)."]}